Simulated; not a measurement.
{"material": "In(101) on ZrO₂(101) (tetragonal zirconia structure)", "family": "metal films on oxides and halides", "design": {"metal": "In(101)", "substrate": "t-ZrO2(101)"}, "interface": "In(101) on ZrO₂(101) (tetragonal zirconia structure)", "metal_structure": "body-centred tetragonal", "model": "A clean film on a clean face, at 0 K. It is strained to a common cell with at least six of its atoms to a layer, and never to a smaller one or a multiple of that, even where the two lattices match, so it usually meets the face at many different sites. The work of adhesion is the work to part them, or twice the metal's surface energy if that is less. The contact angle follows from it by the Young–Dupré equation.", "method": "r²SCAN+rVV10 with PAW at 450 eV, in the DFT code. The learned potential PET-MAD searched for the face's reconstruction and the film's placing, and DFT relaxed the lowest that it found, with the ceramic's lower half held and the film's outer layers rigid. There is no dipole correction. Each material's crystal and surface energy, and an insulator's band edges, were calculated once beforehand, and aren't among this design's timed runs.", "check_against_measurements": {"summary": "The work of adhesion was compared with published wetting, mostly read at second hand (Harding 1970, Ogino 1973, Li 1992, Gladkikh 2015, and others). Nearly all is of liquid drops, whose works were divided by 0.78, the median ratio of the liquids' measured tensions to the calculated surface energies. On 46 pairs, changes were 0.73 J/m² off, against 0.84 for predicting none, but changes of substrate alone were no better than predicting none, and Fe, Co and Ni on silica came out about 1 J/m² too low. So the least change is supported only for a change of metal. A single contact angle, fitted to all pairs, does better, at 0.60. Pairs that reacted in the laboratory were left out, though some are allowed here, such as Ti on MgO. The angle was not scored, and the height and the barrier are unchecked. Three pairs that were found later, on Y₂O₃ and BaTiO₃, were missed by 0.4 to 0.6 J/m², and leave those figures nearly as they are. Only 16 of the listed crystals were compared, so the rest are unchecked, as are films of Sb, Bi and compounds.", "properties": {"work of adhesion": {"bar": "missed, with an error in a change of 0.73 J/m² where at most 0.45 was allowed, and 73% of signs right where 80% were needed", "least_change_taken_as_resolved": "0.8 J/m²"}}, "failed": {"a work of adhesion's change between two substrates": "an error in a change of 0.68 J/m², against a bar of 0.45 and 0.60 for predicting no change"}}, "caution": "Some of these results are doubtful; see the notes after them.", "work_of_adhesion_J_per_m2": 0.53, "work_to_part_J_per_m2": 0.53, "work_to_part_before_sides_relax_J_per_m2": 0.66, "work_to_part_by_PET_MAD_J_per_m2": 0.27, "contact_angle_degrees": 89, "metal_surface_energy_J_per_m2": 0.52, "ceramic_surface_energy_mean_of_both_faces_J_per_m2": 1.48, "first_layer_above_highest_ceramic_atom_angstrom": 2.44, "first_layer_to_nearest_ceramic_atom": {"In–O": {"least_angstrom": 2.3, "mean_angstrom": 2.99}, "In–Zr": {"least_angstrom": 3.37, "mean_angstrom": 3.72}}, "area_angstrom2": 113.6, "film_principal_strains": [0.0177, -0.021], "angle_as_laid_between_film_shortest_in_plane_bond_and_face_shortest_repeat_degrees": 90.0, "k_mesh": [4, 2, 1], "electron_barrier_with_HSE06_edges_eV": 1.19, "ceramic_HSE06_gap_on_its_mesh_eV": 5.71, "barrier_range_over_the_middle_atoms_eV": 0.33, "barrier_definition": "The bulk's HSE06 conduction edge, lined up on the electrostatic potential at the slab's middle atoms, less the slab's r²SCAN+rVV10 Fermi level. The range is the span of those atoms' line-ups. That span is between single sites of a thin, relaxed slab, and isn't the mean's error. In 101 test designs the innermost atoms alone moved the mean by at most about 0.25 eV.", "bulk_HSE06_and_r2SCAN_edges_seconds_on_16_CPUs": 43, "structure_relaxed_by_PET_MAD": {"cell_angstrom": [[-6.321, 0.0, 0.0], [0.0, -17.967, 0.0], [0.0, 0.0, 29.637]], "elements": ["O", "O", "O", "O", "O", "O", "O", "O", "O", "O", "Zr", "Zr", "Zr", "Zr", "Zr", "Zr", "Zr", "Zr", "Zr", "Zr", "O", "O", "O", "O", "O", "O", "O", "O", "O", "O", "O", "O", "O", "O", "O", "O", "O", "O", "O", "O", "Zr", "Zr", "Zr", "Zr", "Zr", "Zr", "Zr", "Zr", "Zr", "Zr", "O", "O", "O", "O", "O", "O", "O", "O", "O", "O", "O", "O", "O", "O", "O", "O", "O", "O", "O", "O", "Zr", "Zr", "Zr", "Zr", "Zr", "Zr", "Zr", "Zr", "Zr", "Zr", "O", "O", "O", "O", "O", "O", "O", "O", "O", "O", "In", "In", "In", "In", "In", "In", "In", "In", "In", "In", "In", "In", "In", "In", "In", "In", "In", "In", "In", "In", "In", "In", "In", "In", "In", "In", "In", "In", "In", "In", "In", "In", "In", "In", "In", "In", "In", "In", "In", "In", "In", "In", "In", "In", "In", "In", "In", "In"], "positions_angstrom": [[-1.021, -12.389, 5.5], [-1.021, -8.796, 5.5], [-1.021, -5.202, 5.5], [-1.021, -1.609, 5.5], [-1.021, -15.983, 5.5], [-4.515, -14.33, 5.751], [-4.515, -10.736, 5.751], [-4.515, -7.143, 5.751], [-4.515, -3.549, 5.751], [-4.515, -17.923, 5.751], [-5.489, -12.501, 6.36], [-5.489, -8.908, 6.36], [-5.489, -5.314, 6.36], [-5.489, -1.721, 6.36], [-5.489, -16.095, 6.36], [-2.247, -14.448, 6.455], [-2.247, -10.854, 6.455], [-2.247, -7.261, 6.455], [-2.247, -3.668, 6.455], [-2.247, -0.074, 6.455], [-3.082, -12.584, 7.049], [-3.082, -8.99, 7.049], [-3.082, -5.397, 7.049], [-3.082, -1.803, 7.049], [-3.082, -16.177, 7.049], [-0.366, -14.265, 7.276], [-0.366, -10.671, 7.276], [-0.366, -7.078, 7.276], [-0.366, -3.484, 7.276], [-0.366, -17.858, 7.276], [-5.256, -12.48, 8.438], [-5.256, -8.886, 8.438], [-5.256, -5.293, 8.438], [-5.256, -1.7, 8.438], [-5.256, -16.073, 8.438], [-2.499, -14.374, 8.737], [-2.499, -10.78, 8.737], [-2.499, -7.187, 8.737], [-2.499, -3.594, 8.737], [-2.499, 0.0, 8.737], [-3.353, -12.577, 9.327], [-3.353, -8.984, 9.327], [-3.353, -5.39, 9.327], [-3.353, -1.797, 9.327], [-3.353, -16.171, 9.327], [-0.192, -14.374, 9.327], [-0.192, -10.78, 9.327], [-0.192, -7.187, 9.327], [-0.192, -3.594, 9.327], [-0.192, 0.0, 9.327], [-1.094, -12.567, 9.996], [-1.044, -9.003, 10.016], [-1.061, -5.39, 10.005], [-1.064, -1.772, 10.006], [-1.052, -16.131, 10.02], [-4.597, -14.329, 10.227], [-4.589, -10.664, 10.228], [-4.65, -7.099, 10.247], [-4.648, -3.505, 10.231], [-4.65, -17.885, 10.242], [-3.228, -12.517, 11.403], [-3.158, -8.836, 11.445], [-3.221, -5.287, 11.398], [-3.223, -1.738, 11.402], [-3.178, -16.172, 11.434], [-0.347, -14.304, 11.69], [-0.326, -10.835, 11.671], [-0.499, -7.192, 11.734], [-0.49, -3.57, 11.692], [-0.494, 0.048, 11.727], [-1.379, -12.573, 12.222], [-1.238, -9.1, 12.205], [-1.34, -5.396, 12.23], [-1.344, -1.766, 12.226], [-1.273, -16.059, 12.222], [-4.396, -14.364, 12.291], [-4.38, -10.711, 12.289], [-4.466, -7.112, 12.31], [-4.483, -3.547, 12.291], [-4.466, -17.946, 12.306], [-5.205, -12.541, 13.087], [-5.347, -8.958, 12.919], [-5.397, -5.341, 12.925], [-5.389, -1.766, 12.925], [-5.344, -16.13, 12.938], [-2.464, -14.32, 13.112], [-2.444, -10.722, 13.094], [-2.641, -6.895, 13.322], [-2.583, -3.499, 13.251], [-2.617, -18.034, 13.295], [-5.327, -12.55, 15.498], [-8.45, -12.701, 15.966], [-7.562, -15.736, 16.196], [-5.858, -18.557, 16.074], [-4.441, -15.531, 16.103], [-9.049, -18.374, 15.57], [-8.831, -21.465, 15.581], [-5.804, -24.746, 16.104], [-5.666, -21.632, 16.083], [-8.961, -24.693, 15.62], [-7.526, -27.566, 16.14], [-4.352, -27.617, 16.109], [-4.446, -13.978, 18.818], [-7.599, -13.988, 18.8], [-5.991, -17.016, 18.814], [-4.38, -20.036, 18.697], [-9.163, -17.059, 18.772], [-7.579, -20.06, 18.7], [-6.032, -23.049, 18.831], [-4.409, -25.978, 18.828], [-9.187, -23.013, 18.62], [-7.601, -25.944, 18.821], [-5.986, -29.023, 18.728], [-9.148, -29.004, 18.72], [-4.438, -12.138, 21.438], [-7.599, -12.138, 21.438], [-6.019, -15.133, 21.438], [-4.438, -18.127, 21.438], [-9.179, -15.133, 21.438], [-7.599, -18.127, 21.438], [-6.019, -21.122, 21.438], [-4.438, -24.116, 21.438], [-9.179, -21.122, 21.438], [-7.599, -24.116, 21.438], [-6.019, -27.111, 21.438], [-9.179, -27.111, 21.438], [-6.019, -13.33, 24.137], [-9.179, -13.33, 24.137], [-7.599, -16.325, 24.137], [-6.019, -19.319, 24.137], [-4.438, -16.325, 24.137], [-9.179, -19.319, 24.137], [-7.599, -22.314, 24.137], [-6.019, -25.308, 24.137], [-4.438, -22.314, 24.137], [-9.179, -25.308, 24.137], [-7.599, -28.303, 24.137], [-4.438, -28.303, 24.137]]}, "structure_relaxed_by_DFT": {"cell_angstrom": [[-6.321, 0.0, 0.0], [0.0, -17.967, 0.0], [0.0, 0.0, 29.637]], "elements": ["O", "O", "O", "O", "O", "O", "O", "O", "O", "O", "Zr", "Zr", "Zr", "Zr", "Zr", "Zr", "Zr", "Zr", "Zr", "Zr", "O", "O", "O", "O", "O", "O", "O", "O", "O", "O", "O", "O", "O", "O", "O", "O", "O", "O", "O", "O", "Zr", "Zr", "Zr", "Zr", "Zr", "Zr", "Zr", "Zr", "Zr", "Zr", "O", "O", "O", "O", "O", "O", "O", "O", "O", "O", "O", "O", "O", "O", "O", "O", "O", "O", "O", "O", "Zr", "Zr", "Zr", "Zr", "Zr", "Zr", "Zr", "Zr", "Zr", "Zr", "O", "O", "O", "O", "O", "O", "O", "O", "O", "O", "In", "In", "In", "In", "In", "In", "In", "In", "In", "In", "In", "In", "In", "In", "In", "In", "In", "In", "In", "In", "In", "In", "In", "In", "In", "In", "In", "In", "In", "In", "In", "In", "In", "In", "In", "In", "In", "In", "In", "In", "In", "In", "In", "In", "In", "In", "In", "In"], "positions_angstrom": [[-1.021, -12.389, 5.5], [-1.021, -8.796, 5.5], [-1.021, -5.202, 5.5], [-1.021, -1.609, 5.5], [-1.021, -15.983, 5.5], [-4.515, -14.33, 5.751], [-4.515, -10.736, 5.751], [-4.515, -7.143, 5.751], [-4.515, -3.549, 5.751], [-4.515, -17.923, 5.751], [-5.489, -12.501, 6.36], [-5.489, -8.908, 6.36], [-5.489, -5.314, 6.36], [-5.489, -1.721, 6.36], [-5.489, -16.095, 6.36], [-2.247, -14.448, 6.455], [-2.247, -10.854, 6.455], [-2.247, -7.261, 6.455], [-2.247, -3.668, 6.455], [-2.247, -0.074, 6.455], [-3.082, -12.584, 7.049], [-3.082, -8.99, 7.049], [-3.082, -5.397, 7.049], [-3.082, -1.803, 7.049], [-3.082, -16.177, 7.049], [-0.366, -14.265, 7.276], [-0.366, -10.671, 7.276], [-0.366, -7.078, 7.276], [-0.366, -3.484, 7.276], [-0.366, -17.858, 7.276], [-5.256, -12.48, 8.438], [-5.256, -8.886, 8.438], [-5.256, -5.293, 8.438], [-5.256, -1.7, 8.438], [-5.256, -16.073, 8.438], [-2.499, -14.374, 8.737], [-2.499, -10.78, 8.737], [-2.499, -7.187, 8.737], [-2.499, -3.594, 8.737], [-2.499, 0.0, 8.737], [-3.353, -12.577, 9.327], [-3.353, -8.984, 9.327], [-3.353, -5.39, 9.327], [-3.353, -1.797, 9.327], [-3.353, -16.171, 9.327], [-0.192, -14.374, 9.327], [-0.192, -10.78, 9.327], [-0.192, -7.187, 9.327], [-0.192, -3.594, 9.327], [-0.192, 0.0, 9.327], [-1.088, -12.567, 9.94], [-1.057, -8.993, 9.923], [-1.068, -5.387, 9.945], [-1.072, -1.778, 9.946], [-1.065, -16.147, 9.906], [-4.61, -14.333, 10.202], [-4.598, -10.679, 10.208], [-4.639, -7.105, 10.214], [-4.638, -3.515, 10.203], [-4.63, -17.904, 10.206], [-3.225, -12.536, 11.369], [-3.142, -8.842, 11.414], [-3.2, -5.296, 11.367], [-3.199, -1.752, 11.376], [-3.162, -16.16, 11.402], [-0.434, -14.348, 11.654], [-0.407, -10.809, 11.635], [-0.527, -7.202, 11.665], [-0.504, -3.573, 11.622], [-0.5, 0.045, 11.649], [-1.368, -12.591, 12.244], [-1.261, -9.088, 12.274], [-1.319, -5.406, 12.214], [-1.312, -1.771, 12.196], [-1.297, -16.11, 12.317], [-4.418, -14.359, 12.26], [-4.408, -10.741, 12.272], [-4.447, -7.135, 12.279], [-4.456, -3.555, 12.27], [-4.447, -17.936, 12.264], [-5.313, -12.553, 12.951], [-5.344, -8.956, 12.823], [-5.398, -5.348, 12.821], [-5.387, -1.767, 12.827], [-5.338, -16.148, 12.844], [-2.546, -14.289, 13.102], [-2.52, -10.763, 13.06], [-2.629, -6.914, 13.26], [-2.575, -3.507, 13.193], [-2.584, -17.988, 13.203], [-5.659, -12.652, 15.467], [-8.82, -12.653, 15.746], [-7.23, -15.536, 15.617], [-5.736, -18.516, 15.829], [-4.107, -15.595, 15.99], [-8.874, -18.328, 15.474], [-8.846, -21.442, 15.512], [-5.804, -24.796, 15.855], [-5.69, -21.642, 15.799], [-8.993, -24.686, 15.556], [-7.39, -27.602, 15.659], [-4.219, -27.742, 15.905], [-4.454, -13.922, 18.502], [-7.624, -14.109, 18.352], [-6.02, -16.937, 18.423], [-4.289, -20.103, 18.35], [-9.156, -17.165, 18.454], [-7.478, -20.067, 18.352], [-5.944, -23.077, 18.479], [-4.32, -25.988, 18.478], [-9.095, -23.038, 18.385], [-7.519, -26.021, 18.385], [-5.967, -29.03, 18.343], [-9.069, -29.004, 18.413], [-4.374, -12.051, 21.021], [-7.535, -12.051, 21.021], [-5.954, -15.046, 21.021], [-4.374, -18.04, 21.021], [-9.115, -15.046, 21.021], [-7.535, -18.04, 21.021], [-5.954, -21.035, 21.021], [-4.374, -24.03, 21.021], [-9.115, -21.035, 21.021], [-7.535, -24.03, 21.021], [-5.954, -27.024, 21.021], [-9.115, -27.024, 21.021], [-5.954, -13.243, 23.72], [-9.115, -13.243, 23.72], [-7.535, -16.238, 23.72], [-5.954, -19.232, 23.72], [-4.374, -16.238, 23.72], [-9.115, -19.232, 23.72], [-7.535, -22.227, 23.72], [-5.954, -25.222, 23.72], [-4.374, -22.227, 23.72], [-9.115, -25.222, 23.72], [-7.535, -28.216, 23.72], [-4.374, -28.216, 23.72]]}, "notes_on_the_results": {"warnings": ["The first layer's atoms have moved sideways against one another by 0.6 Å in rms, so that layer has turned or rearranged under the rest of the film, and the results are for that structure. In PET-MAD this placing takes 0.27 J/m² to part, against a median of 0.26 for all 16."]}, "run_times": ["search of a film's placings with PET-MAD (138 atoms): 145 s on 16 vCPUs (AMD EPYC).", "r²SCAN+rVV10 relaxation of a slab, 5 runs (48 to 138 atoms): 35 to 669 s each on 16 vCPUs (AMD EPYC).", "r²SCAN+rVV10 levels of a slab (138 atoms): 162 s on 16 vCPUs (Intel Xeon)."]}